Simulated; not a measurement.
{"subject": "A step of wet etching: the In–N bond of In(OH)F(H₂O)–NHIn(OH)₂(H₂O), attacked in water by HF₂⁻, with 3 further water molecules", "context": "The cluster is a free molecule that stands for one site of InN, with no lattice to hold it. A metal starts with at most four neighbours here, fewer than it has in many solids, and so may react far more easily than its film. Its levels include its uptake of water, which is taken to be fast, so they aren't like for like with a nonmetal's. It can take up only the case's own few waters, which it shares with any second metal, so it may still have too few. The etchant is met in buffered and dilute HF. Clusters and etchants are crossed systematically, so this needn't be a workable etch, and one step's rate isn't a film's etch rate.", "cluster_smiles": "[OH][In]([OH])(<-[OH2])[NH:2][In:1]([OH])(<-[OH2])[F]", "etchant_smiles": "[F-:3].F", "numbered_atoms": "1 is the centre, 2 leaves it, and 3 or an atom like it attacks. Protons on N, O, S and halogens are free to move, so the names are of the starting forms.", "total_charge": -1, "method": {"search": "A learned potential (OrbMol-v2), with a correction for the solvent that we fitted to DFT, searched at random for the complexes, intermediates and saddles, with protons passing directly or by way of the other molecules. It kept only paths on which the named etchant breaks the named bond, though a water may bind the centre too, and which leave the cluster's other bonds whole. So an attack by another of the molecules, on another bond or on a capping group may be faster. It also left out structures with a further bridge to a metal, which can be much lower. Most of that search ran on a quicker network that we taught to copy the potential, which then refined the lowest. A second search tried more of the waters on each metal, and other ways of sharing them and their protons, at the minima and saddles of the likelier paths, and a third did so again at those that then seemed to decide the barrier. DFT converged those that seemed clearly lower, and ωB97M-V chose among them. B3LYP-D4 binds each of a metal's ligands about 10 kJ/mol more weakly than ωB97M-V. That, and its liking for H₃O⁺, were then allowed for in choosing those forms, the paths and the side wells. All structures are closed shells, so no path by way of radicals, or of the solid's own electrons and holes, was searched.", "structures_and_vibrations": "B3LYP-D4 in PySCF, in a C-PCM continuum of water with SMD's radii (but at least 2 Å for metals), then converged the lowest candidates, followed each saddle downhill to both its ends by relaxations in short steps, and gave the vibrations, by differences of its forces. Its basis is def2-SVP on H to F, and def2-TZVP on heavier atoms without the main groups' f functions, with diffuse functions on N, chalcogens and halogens. Every structure, vibration and energy here is from DFT or beyond. ", "energies": "Final energies are single points by PySCF, in the def2-TZVPD basis with density fitting, in SMD's continuum of water at 25 °C, with SMD18's radii for Br and I and at least 2 Å for each metal. Elements past Kr have def2's scalar-relativistic core potentials, and there is no other relativity, no spin–orbit coupling and no counterpoise correction. The second continuum is C-PCM, with 1.2 times the van der Waals radii (1.32 Å for H, and at least 2.4 Å for metals) and no surface tensions. The values in a vacuum are on the same structures. There most ions with two or more negative charges don't bind their last electrons, which only the basis holds in. CCSD(T) is a composite estimate of its basis limit in a vacuum, with ωB97M-V's solvation energy added: Hartree–Fock in quadruple zeta, MP2's correlation extrapolated from triple and quadruple zeta (both by PySCF), and Psi4's DLPNO-CCSD(T) less its local MP2 in triple zeta, with its normal cut-offs, but for a tight one on pairs and looser ones on triples. The bases are jun-cc-pV(n+d)Z for H, B to F and Al to Cl, cc-pwCVnZ for the d block, and aug-cc-pwCVnZ less its highest diffuse shell for the heavier p block, with core potentials from Cu on. The d block's outer cores and the heavier p block's d shells are correlated, and other cores are frozen. On 14 small reactions of ours, the local approximation was 0.014 eV (0.6% of their mean size) from canonical CCSD(T) on average, and at most 0.04 eV (3%), and bound every complex a little too weakly. ωB97M-V was repeated in def2-QZVPPD, as a check of the basis. Psi4 repeated ωB97M-V as a second code, with PCMSolver's IEF-PCM on the same spheres, in the median of five tilings. It began from PySCF's orbitals in a small basis, and took from PySCF SMD's surface tensions and any core potentials' integrals.", "charges_and_bond_orders": "Charges, Wiberg's bond orders (both in intrinsic atomic orbitals) and frontier levels are ωB97M-V's in SMD. Atoms are numbered by their lines in that point's own structure, and angles are in degrees.", "free_energies": "A free energy adds to each method's energy the zero-point and thermal terms of a rigid rotor and harmonic oscillator, with Grimme's free-rotor entropy for soft modes, at 1 mol/L. Each state is the lowest arrangement that was found for it, with no symmetry number or entropy of conformers, so values are for one bond. Changes of conformer and of hydrogen bonds, the moves of protons away from an intermediate's centre or within the reactants' and products' complexes, and a metal's uptake of water are all taken to be fast.", "barriers_and_rates": "The barrier is the largest rise in free energy along the path, from the separate reactants, their complex, or any intermediate that is reached before that rise's top. B3LYP-D4, with estimated thermal terms, judges which minima off the path are so reached. But where such a minimum seemed deep enough to raise the barrier, and its way in lay within about 30 kJ/mol of that top, ωB97M-V at 25 °C settles it for all methods. Every method's barrier is along the path that is lowest by ωB97M-V, which needn't be its own lowest. Rates are Eyring's, with no tunnelling or recrossing. The continuum is that of pure water at 25 °C at every temperature, which is a rough stand-in for a hot or concentrated bath, and its own entropy is counted in the energy. Bringing molecules together costs a gas's entropy here, so a barrier from the separate reactants probably grows too fast with temperature, by roughly 15 kJ/mol in 100 K, and these rates give no reliable activation energy."}, "known_errors": "These calculations missed their check against measurements, in every method. On 31 measured rates of molecules in water, ωB97M-V's barriers are 13 kJ/mol (17%) off on average, which is over a hundredfold in rate. It orders 49 of 53 clearly different pairs of molecules' rates rightly, but its differences are about as far off as the measured ones are large. Against 19 etch rates of Si, Ge and their compounds, each taken as one site's barrier, it's 27 kJ/mol (30%) off, and orders only 16 of 21 clear pairs rightly, so it doesn't predict selectivities. Its 22 activation energies are 30 kJ/mol (51%) too low on average. No molecule tested an oxidation, fluoride's attack on Si, or any bond of Si or Ge but Si–O, and nothing tested HfO₂, ZrO₂, a low-k film or any III–V compound but AlN. For metals, ωB97M-V's barriers are 15 kJ/mol (29%) too low on average for eight exchanges on dissolved Al and Ga. Against nine etch rates of metals' oxides they are 44 (54%) too low, and order only 8 of 14 clear pairs rightly. In our own tests, three new searches in place of the one, with an earlier and less thorough way of following them up, moved 102 barriers by 4 kJ/mol (6%) on average, 13 of them by over 10, and by at most 26. Converging and vibrating the structures again in a triple-zeta basis on every atom moved 21 smaller cases' barriers by 1.2 kJ/mol (1.4%) on average, and by at most 4. The forces leave out the grid's response. Adding it, on a finer grid, moved 34 structures' free energies by 0.3 kJ/mol on average (0.4% of a typical barrier), and by at most 3.", "separate_reactants": {"about": "The zero of every level is the cluster alone at 1 mol/L, and the etchant together with its waters at 1 mol/L, each in the continuum. The cluster's form has NH₂(In)(In) and OH(In) in place of the named form's NH(In)(In) and OH₂(In), since none was found that is clearly lower by ωB97M-V. Its metal has taken up no more water there, so the other levels include any that it then binds. The etchant's waters are arranged as in a further search, for forms with fewer hydrogen bonds, whose softer vibrations lower the free energy. ", "cluster": {"centre": "In6", "centre's_charge": 1.67, "centre's_neighbours": [{"atoms": "In6–N5", "group": "NH₂(In), which leaves", "length_ang": 2.165, "bond_order": 0.48, "charge": -1.01, "hydrogen_bonds_accepted": 0}, {"atoms": "In6–O7", "group": "OH", "length_ang": 2.083, "bond_order": 0.5, "charge": -0.91, "hydrogen_bonds_accepted": 1, "angle_from_the_leaving_atom": 106}, {"atoms": "In6–O8", "group": "OH", "length_ang": 2.049, "bond_order": 0.61, "charge": -0.99, "hydrogen_bonds_accepted": 0, "angle_from_the_leaving_atom": 118}, {"atoms": "In6–F9", "group": "F", "length_ang": 2.049, "bond_order": 0.46, "charge": -0.71, "hydrogen_bonds_accepted": 0, "angle_from_the_leaving_atom": 105}], "highest_filled_eV": -10.74, "lowest_empty_eV": -0.1, "imaginary_modes_counted_as_real_per_cm": ["30i"]}, "etchant_with_its_waters": {"molecules": "HF₂⁻ + 3 H₂O", "highest_filled_eV": -11.33, "imaginary_modes_counted_as_real_per_cm": ["52i"]}}, "mechanism": "binding first: the metal takes a new group, beside its waters or in place of one, and the bond breaks afterwards", "lowest_path_found": [{"point": "the reactants' complex", "molecules": "In₂H₁₅NO₈F⁺ + 2 F⁻", "free_energy_at_25_C_kJ_per_mol": {"ωB97M-V": -41.2, "PBE0-D3(BJ)": -28.9, "r²SCAN-D4": -60.5, "LC-ωPBE-D3(BJ)": -29.8, "ωB97M-V in C-PCM": -75.9}, "energy_without_thermal_terms_by_ωB97M-V_kJ_per_mol": -146.7, "centre": "In6", "centre's_charge": 1.57, "centre's_neighbours": [{"atoms": "In6–N5", "group": "NH₂(In), which leaves", "length_ang": 2.218, "bond_order": 0.41, "charge": -1.01, "hydrogen_bonds_accepted": 0}, {"atoms": "In6–O3", "group": "OH₂", "length_ang": 2.287, "bond_order": 0.28, "charge": -0.77, "hydrogen_bonds_accepted": 0, "angle_from_the_leaving_atom": 87}, {"atoms": "In6–O7", "group": "OH₂", "length_ang": 2.274, "bond_order": 0.29, "charge": -0.78, "hydrogen_bonds_accepted": 0, "angle_from_the_leaving_atom": 92}, {"atoms": "In6–O8", "group": "OH", "length_ang": 2.133, "bond_order": 0.45, "charge": -0.94, "hydrogen_bonds_accepted": 1, "angle_from_the_leaving_atom": 91}, {"atoms": "In6–F9", "group": "F", "length_ang": 2.077, "bond_order": 0.43, "charge": -0.73, "hydrogen_bonds_accepted": 0, "angle_from_the_leaving_atom": 174}, {"atoms": "In6–O13", "group": "OH₂", "length_ang": 2.3, "bond_order": 0.28, "charge": -0.78, "hydrogen_bonds_accepted": 0, "angle_from_the_leaving_atom": 88}]}, {"point": "saddle 1", "what": "Between the two ends of its descents, In6–F10 forms and In6–O4 breaks.", "unstable_mode_per_cm": "99i", "that_mode_mostly_changes": ["In6–F10"], "free_energy_at_25_C_kJ_per_mol": {"ωB97M-V": -19.3, "PBE0-D3(BJ)": 2.1, "r²SCAN-D4": -35.9, "LC-ωPBE-D3(BJ)": -0.1, "ωB97M-V in C-PCM": -49.0}, "energy_without_thermal_terms_by_ωB97M-V_kJ_per_mol": -123.7, "centre": "In6", "centre's_charge": 1.54, "centre's_neighbours": [{"atoms": "In6–N5", "group": "NH₂(In), which leaves", "length_ang": 2.179, "bond_order": 0.46, "charge": -1.0, "hydrogen_bonds_accepted": 0}, {"atoms": "In6–O4", "group": "OH₂", "length_ang": 2.479, "bond_order": 0.18, "charge": -0.78, "hydrogen_bonds_accepted": 0, "angle_from_the_leaving_atom": 84}, {"atoms": "In6–O7", "group": "OH₂", "length_ang": 2.375, "bond_order": 0.22, "charge": -0.78, "hydrogen_bonds_accepted": 0, "angle_from_the_leaving_atom": 92}, {"atoms": "In6–O8", "group": "OH", "length_ang": 2.065, "bond_order": 0.58, "charge": -0.99, "hydrogen_bonds_accepted": 0, "angle_from_the_leaving_atom": 172}, {"atoms": "In6–F9", "group": "F", "length_ang": 2.161, "bond_order": 0.33, "charge": -0.69, "hydrogen_bonds_accepted": 1, "angle_from_the_leaving_atom": 92}, {"atoms": "In6–F10", "group": "F", "length_ang": 2.554, "bond_order": 0.16, "charge": -0.75, "hydrogen_bonds_accepted": 2, "angle_from_the_leaving_atom": 81}, {"atoms": "In6–O13", "group": "OH₂", "length_ang": 2.329, "bond_order": 0.26, "charge": -0.77, "hydrogen_bonds_accepted": 0, "angle_from_the_leaving_atom": 90}]}, {"point": "intermediate 1", "what": "an intermediate with the bond whole, and a new group other than water on the metal", "molecules": "In₂H₁₃NO₇F₂ + F⁻ + H₂O", "free_energy_at_25_C_kJ_per_mol": {"ωB97M-V": -58.5, "PBE0-D3(BJ)": -42.0, "r²SCAN-D4": -74.8, "LC-ωPBE-D3(BJ)": -43.8, "ωB97M-V in C-PCM": -94.0}, "energy_without_thermal_terms_by_ωB97M-V_kJ_per_mol": -164.9, "centre": "In6", "centre's_charge": 1.56, "centre's_neighbours": [{"atoms": "In6–N5", "group": "NH₂(In), which leaves", "length_ang": 2.223, "bond_order": 0.41, "charge": -1.01, "hydrogen_bonds_accepted": 0}, {"atoms": "In6–O7", "group": "OH₂", "length_ang": 2.327, "bond_order": 0.26, "charge": -0.77, "hydrogen_bonds_accepted": 0, "angle_from_the_leaving_atom": 87}, {"atoms": "In6–O8", "group": "OH", "length_ang": 2.138, "bond_order": 0.45, "charge": -0.94, "hydrogen_bonds_accepted": 1, "angle_from_the_leaving_atom": 91}, {"atoms": "In6–F9", "group": "F", "length_ang": 2.08, "bond_order": 0.43, "charge": -0.73, "hydrogen_bonds_accepted": 0, "angle_from_the_leaving_atom": 174}, {"atoms": "In6–F10", "group": "F", "length_ang": 2.138, "bond_order": 0.35, "charge": -0.7, "hydrogen_bonds_accepted": 1, "angle_from_the_leaving_atom": 90}, {"atoms": "In6–O13", "group": "OH₂", "length_ang": 2.302, "bond_order": 0.27, "charge": -0.78, "hydrogen_bonds_accepted": 0, "angle_from_the_leaving_atom": 91}]}, {"point": "saddle 2", "what": "Between the two ends of its descents, In6–F11 forms.", "unstable_mode_per_cm": "71i", "that_mode_mostly_changes": ["In6–F11"], "free_energy_at_25_C_kJ_per_mol": {"ωB97M-V": -26.7, "PBE0-D3(BJ)": -16.3, "r²SCAN-D4": -42.8, "LC-ωPBE-D3(BJ)": -15.0, "ωB97M-V in C-PCM": -53.7}, "energy_without_thermal_terms_by_ωB97M-V_kJ_per_mol": -127.5, "centre": "In6", "centre's_charge": 1.6, "centre's_neighbours": [{"atoms": "In6–N5", "group": "NH₂(In), which leaves", "length_ang": 2.198, "bond_order": 0.44, "charge": -1.0, "hydrogen_bonds_accepted": 0}, {"atoms": "In6–O7", "group": "OH₂", "length_ang": 2.254, "bond_order": 0.29, "charge": -0.78, "hydrogen_bonds_accepted": 0, "angle_from_the_leaving_atom": 90}, {"atoms": "In6–O8", "group": "OH", "length_ang": 2.105, "bond_order": 0.48, "charge": -0.94, "hydrogen_bonds_accepted": 1, "angle_from_the_leaving_atom": 101}, {"atoms": "In6–F9", "group": "F", "length_ang": 2.085, "bond_order": 0.43, "charge": -0.73, "hydrogen_bonds_accepted": 0, "angle_from_the_leaving_atom": 90}, {"atoms": "In6–F10", "group": "F", "length_ang": 2.087, "bond_order": 0.41, "charge": -0.69, "hydrogen_bonds_accepted": 1, "angle_from_the_leaving_atom": 158}, {"atoms": "In6–F11", "group": "F", "length_ang": 2.973, "bond_order": 0.08, "charge": -0.68, "hydrogen_bonds_accepted": 3, "angle_from_the_leaving_atom": 74}]}, {"point": "intermediate 2", "what": "an intermediate with the bond whole, and a new group other than water on the metal", "molecules": "In₂H₁₁NO₆F₃⁻ + 2 H₂O", "free_energy_at_25_C_kJ_per_mol": {"ωB97M-V": -65.9, "PBE0-D3(BJ)": -48.3, "r²SCAN-D4": -80.9, "LC-ωPBE-D3(BJ)": -50.9, "ωB97M-V in C-PCM": -104.0}, "energy_without_thermal_terms_by_ωB97M-V_kJ_per_mol": -166.1, "centre": "In6", "centre's_charge": 1.59, "centre's_neighbours": [{"atoms": "In6–N5", "group": "NH₂(In), which leaves", "length_ang": 2.197, "bond_order": 0.44, "charge": -1.01, "hydrogen_bonds_accepted": 0}, {"atoms": "In6–O7", "group": "OH₂", "length_ang": 2.273, "bond_order": 0.28, "charge": -0.76, "hydrogen_bonds_accepted": 0, "angle_from_the_leaving_atom": 96}, {"atoms": "In6–O8", "group": "OH₂", "length_ang": 2.277, "bond_order": 0.28, "charge": -0.78, "hydrogen_bonds_accepted": 0, "angle_from_the_leaving_atom": 88}, {"atoms": "In6–F9", "group": "F", "length_ang": 2.135, "bond_order": 0.36, "charge": -0.69, "hydrogen_bonds_accepted": 1, "angle_from_the_leaving_atom": 91}, {"atoms": "In6–F10", "group": "F", "length_ang": 2.076, "bond_order": 0.43, "charge": -0.73, "hydrogen_bonds_accepted": 0, "angle_from_the_leaving_atom": 177}, {"atoms": "In6–F11", "group": "F", "length_ang": 2.125, "bond_order": 0.36, "charge": -0.69, "hydrogen_bonds_accepted": 1, "angle_from_the_leaving_atom": 91}]}, {"point": "saddle 3", "what": "Between the two ends of its descents, In6–N5 breaks.", "unstable_mode_per_cm": "113i", "that_mode_mostly_changes": ["N5–In6"], "free_energy_at_25_C_kJ_per_mol": {"ωB97M-V": 5.3, "PBE0-D3(BJ)": 21.7, "r²SCAN-D4": -10.8, "LC-ωPBE-D3(BJ)": 22.7, "ωB97M-V in C-PCM": -25.8}, "energy_without_thermal_terms_by_ωB97M-V_kJ_per_mol": -92.4, "centre": "In6", "centre's_charge": 1.62, "centre's_neighbours": [{"atoms": "In6–N5", "group": "NH₂(In), which leaves", "length_ang": 3.068, "bond_order": 0.1, "charge": -1.03, "hydrogen_bonds_accepted": 1}, {"atoms": "In6–O7", "group": "OH₂", "length_ang": 2.24, "bond_order": 0.3, "charge": -0.76, "hydrogen_bonds_accepted": 0, "angle_from_the_leaving_atom": 96}, {"atoms": "In6–O8", "group": "OH", "length_ang": 2.086, "bond_order": 0.51, "charge": -0.92, "hydrogen_bonds_accepted": 1, "angle_from_the_leaving_atom": 81}, {"atoms": "In6–F9", "group": "F", "length_ang": 2.066, "bond_order": 0.44, "charge": -0.73, "hydrogen_bonds_accepted": 0, "angle_from_the_leaving_atom": 170}, {"atoms": "In6–F10", "group": "F", "length_ang": 2.075, "bond_order": 0.4, "charge": -0.66, "hydrogen_bonds_accepted": 1, "angle_from_the_leaving_atom": 68}, {"atoms": "In6–F11", "group": "F", "length_ang": 2.101, "bond_order": 0.4, "charge": -0.7, "hydrogen_bonds_accepted": 1, "angle_from_the_leaving_atom": 86}]}, {"point": "the products' complex", "molecules": "InH₇O₄F₂ + InH₈NO₄ + F⁻", "free_energy_at_25_C_kJ_per_mol": {"ωB97M-V": -60.0, "PBE0-D3(BJ)": -43.1, "r²SCAN-D4": -80.9, "LC-ωPBE-D3(BJ)": -46.9, "ωB97M-V in C-PCM": -96.9}, "energy_without_thermal_terms_by_ωB97M-V_kJ_per_mol": -165.7, "centre": "In6", "centre's_charge": 1.6, "centre's_neighbours": [{"atoms": "In6–N5", "group": "NH₃(In), which leaves", "length_ang": 4.892, "bond_order": 0, "charge": -0.82, "hydrogen_bonds_accepted": 0}, {"atoms": "In6–O7", "group": "OH", "length_ang": 2.11, "bond_order": 0.47, "charge": -0.93, "hydrogen_bonds_accepted": 1}, {"atoms": "In6–F9", "group": "F", "length_ang": 2.081, "bond_order": 0.42, "charge": -0.74, "hydrogen_bonds_accepted": 0}, {"atoms": "In6–F10", "group": "F", "length_ang": 2.079, "bond_order": 0.42, "charge": -0.74, "hydrogen_bonds_accepted": 0}, {"atoms": "In6–O12", "group": "OH₂", "length_ang": 2.356, "bond_order": 0.24, "charge": -0.75, "hydrogen_bonds_accepted": 0}, {"atoms": "In6–O13", "group": "OH₂", "length_ang": 2.248, "bond_order": 0.3, "charge": -0.78, "hydrogen_bonds_accepted": 0}, {"atoms": "In6–O14", "group": "OH₂", "length_ang": 2.243, "bond_order": 0.3, "charge": -0.78, "hydrogen_bonds_accepted": 0}]}], "barrier": {"at_25_C_kJ_per_mol": {"ωB97M-V": 71.2, "PBE0-D3(BJ)": 70.0, "r²SCAN-D4": 70.1, "LC-ωPBE-D3(BJ)": 73.6, "ωB97M-V in C-PCM": 78.1}, "range_over_the_methods_kJ_per_mol": 8.1, "that_range_as_percent_of_ωB97M-V's_barrier": 11, "by_ωB97M-V_it_runs": "from intermediate 2 to saddle 3", "its_parts_by_ωB97M-V_kJ_per_mol": {"energy_in_a_vacuum": 82.4, "the_continuum": -8.7, "zero_point_energy": -3.1, "thermal_enthalpy": -1.0, "minus_T_times_entropy": 1.7}, "the_same_rise_by_the_structures'_B3LYP-D4_kJ_per_mol": 74.4, "the_same_rise_in_repeats_kJ_per_mol": {"ωB97M-V/def2-QZVPPD": 70.7, "ωB97M-V by Psi4": 72.9}}, "rates": [{"celsius": 25, "barrier_by_ωB97M-V_kJ_per_mol": 71.2, "log10_of_the_rate_per_second_with_1_mol_per_L_of_etchant": {"ωB97M-V": 0.3, "PBE0-D3(BJ)": 0.5, "r²SCAN-D4": 0.5, "LC-ωPBE-D3(BJ)": -0.1, "ωB97M-V in C-PCM": -0.9}}, {"celsius": 80, "barrier_by_ωB97M-V_kJ_per_mol": 71.7, "log10_of_the_rate_per_second_with_1_mol_per_L_of_etchant": {"ωB97M-V": 2.3, "PBE0-D3(BJ)": 2.4, "r²SCAN-D4": 2.4, "LC-ωPBE-D3(BJ)": 1.9, "ωB97M-V in C-PCM": 1.2}}], "another_path": {"mechanism": "binding first: the metal takes a new group, beside its waters or in place of one, and the bond breaks afterwards", "points": ["the reactants' complex", "saddle 1", "intermediate 1", {"point": "saddle 4", "what": "Between the two ends of its descents, In6–N5 breaks and H20 moves from O7 to N5.", "unstable_mode_per_cm": "164i", "that_mode_mostly_changes": ["N5–H20", "N5–In6"], "free_energy_at_25_C_kJ_per_mol": {"ωB97M-V": 13.2, "PBE0-D3(BJ)": 23.3, "r²SCAN-D4": -7.1, "LC-ωPBE-D3(BJ)": 27.9, "ωB97M-V in C-PCM": -23.7}, "energy_without_thermal_terms_by_ωB97M-V_kJ_per_mol": -92.2, "centre": "In6", "centre's_charge": 1.62, "centre's_neighbours": [{"atoms": "In6–N5", "group": "NH₂(In), which leaves", "length_ang": 2.953, "bond_order": 0.11, "charge": -1.02, "hydrogen_bonds_accepted": 1}, {"atoms": "In6–O7", "group": "OH₂", "length_ang": 2.229, "bond_order": 0.31, "charge": -0.77, "hydrogen_bonds_accepted": 0, "angle_from_the_leaving_atom": 62}, {"atoms": "In6–O8", "group": "OH", "length_ang": 2.086, "bond_order": 0.51, "charge": -0.93, "hydrogen_bonds_accepted": 1, "angle_from_the_leaving_atom": 84}, {"atoms": "In6–F9", "group": "F", "length_ang": 2.058, "bond_order": 0.45, "charge": -0.72, "hydrogen_bonds_accepted": 0, "angle_from_the_leaving_atom": 164}, {"atoms": "In6–F10", "group": "F", "length_ang": 2.076, "bond_order": 0.43, "charge": -0.73, "hydrogen_bonds_accepted": 0, "angle_from_the_leaving_atom": 83}, {"atoms": "In6–O13", "group": "OH₂", "length_ang": 2.23, "bond_order": 0.32, "charge": -0.77, "hydrogen_bonds_accepted": 0, "angle_from_the_leaving_atom": 90}], "other_changing_bonds": [{"atoms": "N5–H20", "length_ang": 1.811, "bond_order": 0.1}], "other_imaginary_modes_counted_as_real_per_cm": ["48i"]}, "the products' complex"], "barrier_at_25_C_kJ_per_mol": {"ωB97M-V": 79.1, "PBE0-D3(BJ)": 71.6, "r²SCAN-D4": 73.9, "LC-ωPBE-D3(BJ)": 78.8, "ωB97M-V in C-PCM": 80.3}}, "net_reaction": {"about": "That bond's reaction with the neutral reagent, between separate molecules in the continuum with no explicit water, each at 1 mol/L but for water, which is pure. The form of [OH][In]([OH])(<-[OH2])[NH][In]([OH])(<-[OH2])[F] that is used has NH₂(In)(In) and OH(In) in place of the named form's NH(In)(In) and OH₂(In), since none was found that is clearly lower by ωB97M-V. The form of [NH2][In]([OH])([OH])<-[OH2] that is used has NH₃(In) and OH(In) in place of the named form's NH₂(In) and OH₂(In), since none was found that is clearly lower by ωB97M-V. Against eight measured equilibria, ωB97M-V's net reactions are 28 kJ/mol (109%) too favourable for the four in which HF replaces a borate's OH, and 6 (47%) off on average for the rest. Against the NBS tables (Wagman et al., J. Phys. Chem. Ref. Data 11, Suppl. 2, 1982), ωB97M-V in SMD hydrates a lone HF 14 kJ/mol (43%) too weakly, and a water 4 kJ/mol (16%) too strongly, which by itself makes the side with HF too high.", "smiles": "F + [OH][In]([OH])(<-[OH2])[NH][In]([OH])(<-[OH2])[F] >> [NH2][In]([OH])([OH])<-[OH2] + [OH][In](<-[OH2])([F])[F]", "free_energy_at_25_C_kJ_per_mol": {"ωB97M-V": -30.0, "PBE0-D3(BJ)": -21.8, "r²SCAN-D4": -29.7, "LC-ωPBE-D3(BJ)": -29.0, "CCSD(T)": -27.4, "ωB97M-V in C-PCM": -23.3}, "energy_without_thermal_terms_by_ωB97M-V_kJ_per_mol": -13.5}, "starts_in_the_search": 9993, "series": ["M(OH)F(H₂O)–NHM(OH)₂(H₂O), in which what changes is the element M", "In(OH)F(H₂O)–NHIn(OH)₂(H₂O) with each etchant"], "structures_ang": {"the separate cluster": ["O -2.127 -0.376 -2.647", "In -0.504 0.228 -1.556", "O 1.014 1.348 -2.352", "O -1.374 1.549 -0.029", "N 0.334 -1.330 -0.322", "In 0.811 -0.813 1.726", "O -0.385 0.831 2.179", "O 2.775 -0.462 2.188", "F 0.061 -2.357 2.845", "H -2.226 0.202 -3.419", "H 0.667 1.909 -3.063", "H -2.342 1.480 0.020", "H -1.002 1.314 0.916", "H 1.187 -1.676 -0.775", "H -0.315 -2.125 -0.310", "H 3.305 -1.244 1.970", "H 0.121 1.525 2.629"], "the reactants' complex": ["O 0.867 -0.925 -2.534", "In 0.122 0.933 -1.903", "O -1.850 -0.015 2.724", "O -2.035 0.135 -2.166", "N -0.393 1.006 0.185", "In -0.543 -0.997 1.125", "O 1.209 -1.795 -0.086", "O -2.005 -1.609 -0.302", "F -0.650 -2.773 2.197", "F -0.133 1.332 3.881", "F 2.946 0.018 0.653", "O 0.027 2.481 -3.251", "O 1.174 -0.386 2.527", "O 2.251 1.485 -1.265", "H 0.177 -1.402 -3.020", "H -2.219 -0.661 3.346", "H -2.181 -0.293 -3.024", "H -2.118 -0.606 -1.450", "H 0.282 1.578 0.698", "H 1.978 -1.208 0.163", "H -1.297 1.474 0.296", "H -2.847 -1.835 0.120", "H 1.066 -1.589 -1.066", "H -1.205 0.582 3.275", "H -0.840 2.476 -3.684", "H 0.821 0.377 3.081", "H 1.915 -0.070 1.944", "H 2.573 0.900 -0.492", "H 2.906 1.386 -1.973"], "saddle 1": ["O 1.943 -1.370 -1.600", "In 0.573 0.136 -2.077", "O 0.343 0.759 -4.020", "O -3.168 -0.400 1.044", "N -0.666 0.772 -0.423", "In -0.708 -0.536 1.319", "O 0.477 1.051 2.629", "O -1.016 -1.654 3.028", "F -1.045 -2.282 0.092", "F -2.025 1.437 2.267", "F 2.487 1.410 1.048", "O -0.955 -1.601 -2.364", "O 1.535 -1.068 0.995", "O 2.104 1.686 -1.404", "H 1.651 -2.212 -1.981", "H 0.815 1.597 -4.144", "H -3.612 -1.037 1.626", "H -3.025 0.424 1.596", "H -0.374 1.703 -0.113", "H -0.297 1.656 2.609", "H -1.629 0.881 -0.751", "H -0.691 -1.153 3.790", "H 1.211 1.411 2.059", "H -1.074 -1.953 -1.427", "H -1.832 -1.301 -2.652", "H 1.706 -1.339 0.042", "H 2.019 -0.203 1.066", "H 2.295 1.594 -0.400", "H 2.958 1.590 -1.854"], "intermediate 1": ["O 1.276 -1.438 -2.171", "In -0.126 0.119 -2.108", "O -0.808 0.919 -3.876", "O -1.730 -1.541 -2.104", "N -0.807 0.641 -0.137", "In -0.358 -0.897 1.405", "O 0.971 0.709 2.440", "O -1.460 -2.358 0.300", "F 0.204 -2.195 2.929", "F -1.980 -0.175 2.596", "F 2.641 1.074 0.503", "O -1.203 2.294 3.061", "O 1.671 -1.367 0.424", "O 1.636 1.557 -1.756", "H 0.853 -2.247 -2.496", "H -0.378 1.774 -4.031", "H -2.636 -1.211 -2.210", "H -1.674 -1.940 -1.151", "H -0.416 1.540 0.153", "H 0.386 1.467 2.672", "H -1.822 0.772 -0.155", "H -1.075 -3.243 0.386", "H 1.625 1.018 1.749", "H -1.624 1.400 2.963", "H -1.302 2.524 3.996", "H 1.544 -1.529 -0.565", "H 2.181 -0.512 0.449", "H 2.073 1.383 -0.850", "H 2.338 1.464 -2.418"], "saddle 2": ["O 2.967 2.009 2.024", "In 1.449 0.850 1.260", "O -0.107 2.460 1.796", "O 0.371 -0.542 2.394", "N 0.691 0.761 -0.760", "In 0.169 -1.254 -1.466", "O -0.983 -1.634 0.433", "O 1.880 -2.335 -0.886", "F 0.450 -0.637 -3.438", "F -1.036 -2.779 -2.225", "F -2.415 0.060 -0.808", "O -2.321 2.306 0.386", "O 3.053 -0.689 0.692", "O -3.420 -1.569 -2.627", "H 3.422 -1.153 1.459", "H -0.965 2.395 1.270", "H 0.969 -1.207 2.768", "H 2.592 2.836 2.362", "H -0.134 1.361 -0.835", "H -0.499 -1.253 1.238", "H 1.380 1.144 -1.414", "H 2.421 -2.574 -1.653", "H -2.374 1.435 -0.116", "H -2.343 3.000 -0.290", "H -1.714 -0.996 0.205", "H -0.362 2.435 2.733", "H 2.653 -1.407 0.074", "H -2.623 -2.143 -2.611", "H -3.169 -0.879 -1.965"], "intermediate 2": ["O -3.199 -0.578 -2.213", "In -1.412 -0.028 -1.319", "O -0.020 -1.419 -2.190", "O -0.365 1.670 -2.013", "N -0.731 -0.596 0.660", "In 1.337 -0.043 1.158", "O 1.461 1.749 -0.234", "O 2.026 -1.279 -0.626", "F 1.513 -1.712 2.478", "F 3.326 0.404 1.550", "F 0.648 1.304 2.651", "O 2.464 -3.566 0.878", "O -2.772 1.588 -0.218", "O -1.369 2.720 1.765", "H -2.261 2.009 0.530", "H 0.172 -1.195 -3.113", "H -0.920 2.462 -1.957", "H -3.043 -1.366 -2.755", "H -0.787 -1.615 0.748", "H 2.322 1.785 -0.678", "H -1.356 -0.220 1.376", "H 2.217 -2.188 -0.293", "H 1.805 -4.266 0.755", "H 0.749 1.768 -0.981", "H 2.087 -2.971 1.578", "H 1.255 -1.366 -1.297", "H -3.558 1.193 0.190", "H -0.994 3.563 1.469", "H -0.594 2.193 2.100"], "saddle 3": ["O -3.082 -0.613 -2.143", "In -1.465 -0.080 -0.966", "O 0.095 -0.987 -2.397", "O -0.634 1.783 -1.487", "N -0.670 -1.184 0.640", "In 2.162 -0.006 0.724", "O 1.669 1.826 -0.466", "O 2.300 -1.073 -1.063", "F 3.975 0.897 1.125", "F 0.934 0.846 2.163", "F 2.619 -1.611 2.001", "O 1.132 -3.421 0.667", "O -2.950 1.199 0.351", "O -1.198 2.390 1.973", "H -2.368 1.647 1.030", "H 0.228 -0.467 -3.205", "H -1.165 2.511 -1.131", "H -2.780 -1.198 -2.854", "H -1.315 -1.961 0.816", "H 0.717 1.837 -0.893", "H -0.709 -0.617 1.491", "H 2.335 -2.017 -0.835", "H 0.503 -2.666 0.553", "H 2.294 1.942 -1.199", "H 1.815 -2.995 1.228", "H 0.996 -1.001 -1.910", "H -3.564 0.641 0.854", "H -1.479 2.560 2.885", "H -0.394 1.816 2.051"], "the products' complex": ["O 1.122 -1.419 -1.487", "In -0.955 -1.095 -1.604", "O -1.938 -2.118 -3.112", "O -2.356 -0.092 -0.393", "N -0.463 0.939 -2.506", "In 0.831 0.377 2.178", "O 0.165 -1.614 1.966", "O -1.008 -2.759 0.009", "F 2.644 0.007 3.130", "F -0.123 0.821 3.972", "F 0.814 2.655 -0.476", "O 1.520 2.626 2.050", "O 1.904 0.359 0.203", "O -0.852 1.382 1.089", "H 1.298 -2.310 -1.148", "H -1.306 -2.684 -3.581", "H -2.838 -0.733 0.150", "H -1.916 -2.977 0.272", "H -0.012 1.568 -1.821", "H -1.304 1.412 -2.846", "H 0.174 0.852 -3.302", "H -0.568 -2.329 0.836", "H -0.045 -1.993 2.832", "H 1.368 2.869 1.095", "H 2.475 2.716 2.199", "H 1.617 -0.385 -0.436", "H 1.624 1.205 -0.234", "H -1.471 0.769 0.555", "H -0.403 1.953 0.410"], "saddle 4": ["O 1.294 -0.895 -1.193", "In -0.165 0.624 -1.420", "O -0.202 1.143 -3.418", "O -1.629 -1.173 -1.448", "N -1.294 1.441 0.168", "In -0.609 -0.446 2.334", "O 0.085 1.665 2.521", "O -1.449 -1.865 1.057", "F 0.071 -1.271 4.093", "F -2.408 0.202 3.141", "F 2.414 1.569 1.494", "O 0.235 -2.910 -2.587", "O 1.388 -0.806 1.409", "O 1.615 2.057 -0.899", "H 2.163 -0.576 -1.478", "H -1.056 1.548 -3.633", "H -1.617 -1.476 -0.478", "H -1.176 -1.898 -1.937", "H -1.365 2.453 0.017", "H -0.438 1.889 1.700", "H -2.258 1.100 0.132", "H -2.321 -2.115 1.397", "H 1.045 1.725 2.212", "H 0.760 -2.233 -2.074", "H 0.333 -3.737 -2.093", "H 1.349 -0.957 0.407", "H 1.912 0.044 1.482", "H 1.373 2.995 -0.946", "H 1.949 1.903 0.040"]}, "run_times": ["search by a learned potential (OrbMol-v2) plus a model of solvation (29 atoms): 674 s on 32 vCPUs (Intel Xeon).", "convergence of saddles, with the descents to their ends, by B3LYP-D4 in C-PCM water, in PySCF, 5 runs (29 atoms): 697 to 1,085 s each on 16 vCPUs (AMD EPYC).", "relaxation of the lowest candidates by B3LYP-D4 in C-PCM water, in PySCF, 6 runs (29 atoms): 109 to 684 s each on 16 vCPUs (AMD EPYC, Intel Xeon).", "search by a learned potential (OrbMol-v2) plus a model of solvation, 10 runs (11 to 29 atoms): 42 to 1,356 s each on 16 vCPUs (AMD EPYC, Intel Xeon).", "vibrations by B3LYP-D4 in C-PCM water, in PySCF, 9 runs (29 atoms): 709 to 1,202 s each on 32 vCPUs (AMD EPYC, Intel Xeon).", "def2-TZVPD single points in PySCF, in four functionals in SMD water, and in ωB97M-V also in C-PCM and a vacuum, 11 runs (29 atoms): 677 to 1,032 s each on 8 vCPUs (AMD EPYC, Intel Xeon).", "relaxation of the lowest candidates by B3LYP-D4 in C-PCM water, in PySCF (17 atoms): 481 s on 8 vCPUs (AMD EPYC).", "vibrations by B3LYP-D4 in C-PCM water, in PySCF (17 atoms): 242 s on 16 vCPUs (AMD EPYC).", "relaxation of the lowest candidates by B3LYP-D4 in C-PCM water, in PySCF, 8 runs (2 to 12 atoms): 12 to 149 s each on 4 vCPUs (AMD EPYC, Intel Xeon).", "vibrations by B3LYP-D4 in C-PCM water, in PySCF, 6 runs (2 to 12 atoms): 7 to 189 s each on 4 vCPUs (AMD EPYC, Intel Xeon).", "def2-TZVPD single points in PySCF, in four functionals in SMD water, and in ωB97M-V also in C-PCM and a vacuum, 6 runs (2 to 17 atoms): 11 to 519 s each on 4 vCPUs (AMD EPYC, Intel Xeon).", "search by a learned potential (OrbMol-v2) plus a model of solvation, 2 runs (2 to 8 atoms): 11 to 187 s each on 4 vCPUs (AMD EPYC).", "ωB97M-V/def2-QZVPPD single point in SMD water, in PySCF, 8 runs (29 atoms): 259 to 483 s each on 32 vCPUs (AMD EPYC, Intel Xeon).", "ωB97M-V/def2-QZVPPD single point in SMD water, in PySCF (17 atoms): 256 s on 8 vCPUs (AMD EPYC).", "ωB97M-V/def2-QZVPPD single point in SMD water, in PySCF (12 atoms): 67 s on 4 vCPUs (AMD EPYC)."]}